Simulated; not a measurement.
{"formula": "BeCdGe2P4", "space_group": "I-4", "property": "Pockels effect", "method": {"name": "r²SCAN perturbation theory for χ⁽²⁾, the Raman tensors, the Born charges and the vibrations at Γ, in a clamped cell at 0 K and at low optical frequency", "program": "The DFT code, with our own scripts for combining those by Veithen, Gonze and Ghosez's formula", "known_error": "In our tests on three crystals whose gaps in r²SCAN are under 1.5 eV, CdSe's r was 0.9 times the measured one, GaAs's 1.4 times, and CuCl's had the wrong sign."}, "notes": ["r is in Voigt's notation, with x, y and z along a, b and c. Symmetry gives the entries that aren't listed, and all change sign in the inverted crystal.", "Each largest value is over all polarisations of the light and directions of the field. The field's sense, which isn't given, is the one that makes r positive, and its parts' signs follow that.", "A field E changes the refractive index n by −n³rE/2.", "The remaining notes are on the crystal's structure and ground state.", "The gap in r²SCAN is typically 20 to 30% too narrow, by our tests."], "structure": {"cell": {"a": 5.444, "c": 10.735}, "sites": [["Be", "2a", 0, 0, 0], ["Cd", "2c", 0, 0.5, 0.25], ["Ge", "2b", 0, 0, 0.5], ["Ge", "2d", 0, 0.5, 0.75], ["P", "8g", 0.2247, 0.2538, 0.8854]], "relaxed_in": "r²SCAN", "starting_structure": "a calculated one from the Open Quantum Materials Database"}, "values": {"largest_r_pm_per_V": 2.64, "largest_n3r_pm_per_V": 88.4, "largest_n3r_over_the_permittivity_along_the_field_pm_per_V": 7.29, "of_the_largest_r": {"light_polarised": "at θ = 54° from z and φ = 39° from x", "field": "at θ = 56° from z and φ = 39° from x", "electrons_part_pm_per_V": 3.04, "ions_part_pm_per_V": -0.4, "clamped_permittivity_along_the_field": 12.1, "vibrations_that_give_most": [{"frequency_cm-1": 491, "part_pm_per_V": -0.24, "kinetic_energy": "80% on Be and 19% on P"}, {"frequency_cm-1": 274, "part_pm_per_V": 0.21, "kinetic_energy": "59% on P, 20% on Ge, 11% on Be and 10% on Cd"}, {"frequency_cm-1": 371, "part_pm_per_V": -0.16, "kinetic_energy": "76% on P and 23% on Ge"}]}, "r_pm_per_V": {"r41": 2.25, "r63": 2.21, "r51": 0.48, "r13": 0.46}, "electrons_parts_pm_per_V": {"r41": 2.55, "r63": 2.65, "r51": 0.5, "r13": 0.52}, "ions_parts_pm_per_V": {"r41": -0.31, "r63": -0.44, "r51": -0.02, "r13": -0.06}, "refractive_indices_for_light_polarised": {"across c": 3.203, "along c": 3.263}}, "ground_state": {"method": "r²SCAN", "program": "dft", "energy_above_hull_meV_per_atom": 44, "magnetic_order": "none"}, "notes_on_the_results": {"notes": ["The electrons' response keeps r²SCAN's own gap, which is about 1.4 eV on its k-mesh, though a mesh can miss the band edges. The cell is clamped, as above its acoustic resonances, so the part that a piezoelectric strain adds is left out.", "The product n³r is largest for about the same light and field as r.", "The ratio of n³r to the clamped permittivity along the field is largest for about the same light and field as r."]}, "run_times": {"this_property": ["r²SCAN DFPT Raman tensors and χ⁽²⁾ with their ground state (8 atoms, 5×5×5 k-mesh, 7×7×7 k-mesh for the density and further k-points of its own for the field's response): 3.7 min on 16 vCPUs (AMD EPYC).", "r²SCAN DFPT Γ-point phonons, permittivity and Born charges with their ground state (8 atoms, 5×5×5 k-mesh, further k-points of its own for the field's response): 23 s on 16 vCPUs (AMD EPYC).", "Together these used 66 vCPU-minutes."]}}